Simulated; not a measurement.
{"formula": "Fe2Rh3Ir5", "space_group": "C2/m", "property": "orbital make-up of the electronic states", "method": {"name": "r²SCAN, with Löwdin's projections of the states", "program": "our DFT code", "known_error": "In our tests on 61 crystals, our DFT code and VASP agreed within 0.05 eV on a centre and 1 point on a share nine times in ten, but another choice of orbitals often changes a share by 10 to 60% of itself, and typically moves a centre by 0.1 eV, or by 0.3 for an early metal's d and 0.7 for a metal's p."}, "notes": ["Our DFT code projects the states on free atoms' orbitals, made orthogonal by Löwdin's method, and our own script averages over energy, so counts and shares are approximate.", "A shell's centre is the mean energy of the middle 80% of its filled states, over all its element's atoms, and its marks are the means around their 10% and 90% points. Its count includes its share of the bonds, so a formally empty shell has one too.", "Energies are from the Fermi level, and states are counted down to −12 eV. A shell may have gaps between its marks, so its centre is a mean and needn't be a level. Weight in a distant band can pull a mark far out, and the centre too.", "Densities of states are of both spins, and are converged to about 5%, except beside narrow peaks and in dips. Those at the Fermi level are averaged over about 0.1 eV, so beside a steep edge they take in its tail.", "The rest of the states lies in shells that aren't named, such as most elements' outer s, or in no orbital, as between the atoms. Most metals' empty p shells aren't projected on, so their neighbours' counts and shares take in part of that weight.", "These states are calculated without spin–orbit coupling, which would split Ir 5d.", "The remaining notes are on the crystal's structure and ground state.", "r²SCAN puts the magnetic metals Cr, Fe and Co too low in energy beside many of their compounds, so one that has been made can seem unstable, most of all where that element is among its competing phases.", "r²SCAN can give a metal moments that are too large, or that the real one lacks, and can choose the wrong order."], "values": {"filled_shells": {"Fe 3d": {"electrons_per_atom": 6.5, "centre_eV": -3.58, "lower_mark_eV": -5.6, "upper_mark_eV": -1.0}, "Rh 4d": {"electrons_per_atom": 8.2, "centre_eV": -3.19, "lower_mark_eV": -6.1, "upper_mark_eV": -0.8}, "Ir 5d": {"electrons_per_atom": 7.9, "centre_eV": -3.64, "lower_mark_eV": -6.3, "upper_mark_eV": -0.8}}, "states_at_the_fermi_level_per_eV_per_atom": 0.82, "mean_states_per_eV_per_atom_in_ranges_from_the_fermi_level": {"−1.5 to 0 eV": 1.08, "−0.3 to 0 eV": 0.88, "0 to 0.3 eV": 0.83, "0 to 1.5 eV": 1.09}, "shares_at_the_fermi_level_percent": {"Ir 5d": 47, "Rh 4d": 31, "Fe 3d": 14, "the rest": 7}, "states_at_the_fermi_level_per_eV_per_atom_of_its_element": {"Fe 3d": 0.58, "Rh 4d": 0.85, "Ir 5d": 0.78}}, "structure": {"cell": {"a": 8.447, "b": 3.816, "c": 8.525, "beta": 90.95}, "sites": [["Fe", "4i", 0.1931, 0, 0.6008], ["Rh", "2a", 0, 0, 0], ["Rh", "4i", 0.1053, 0, 0.304], ["Ir", "2d", 0, 0.5, 0.5], ["Ir", "4i", 0.2955, 0, 0.8951], ["Ir", "4i", 0.4046, 0, 0.1998]], "relaxed_in": "r²SCAN", "starting_structure": "a calculated one from the Alexandria database"}, "ground_state": {"method": "r²SCAN", "program": "our DFT code", "energy_above_hull_meV_per_atom": 30, "magnetic_order": "antiferromagnetic"}, "notes_on_the_results": {"notes": ["Within 1.5 eV of the Fermi level the density of states, per eV and atom and averaged over about 0.1 eV, is highest (1.40) at +1.10 eV. Within 1.5 eV of the Fermi level it is lowest (0.80) at +0.35 eV."]}, "run_times": {"this_property": ["Our DFT code, r²SCAN single point with density of states (20 atoms, 160 k-points, 1,200-point k-mesh for the density of states, spin-polarised): 3.8 min on 16 vCPUs (AMD EPYC)."]}}